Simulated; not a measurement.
{"formula": "Ca(AsF6)(BF4)", "space_group": "Pnma", "property": "electric field gradients and quadrupole couplings", "method": {"name": "r²SCAN", "program": "dft", "known_error": "In our tests on 74 crystals, 83 quadrupole couplings of various elements lay typically 10% from the measured ones, and within 25% four times in five, though small ones can be far off."}, "notes": ["The gradients are for atoms at rest. Vzz is the tensor's principal value of largest size. A coupling is the size of eQVzz/h, for the isotope's tabulated quadrupole moment Q (Stone, IAEA, INDC(NDS)-0833, 2021). A site's number counts its element's sites in the structure's order.", "The remaining notes are on the crystal's structure and ground state.", "The gap of a halide in r²SCAN is typically 25 to 35% too narrow, by our tests."], "values": {"sites": {"Ca": {"Vzz_1e21_V_per_m2": 1.55, "asymmetry": 0.64, "isotope": "43Ca", "quadrupole_coupling_size_MHz": 1.53, "highest_NQR_line_MHz": 0.313}, "B": {"Vzz_1e21_V_per_m2": -0.063, "asymmetry": 0.48, "isotope": "11B", "quadrupole_coupling_size_MHz": 0.061, "highest_NQR_line_MHz": 0.032}, "As": {"Vzz_1e21_V_per_m2": -4.22, "asymmetry": 0.02, "Vzz_axis": "towards a neighbouring F", "isotope": "75As", "quadrupole_coupling_size_MHz": 31.7, "highest_NQR_line_MHz": 15.9}, "F1": {"Vzz_1e21_V_per_m2": 16.3, "asymmetry": 0.01}, "F2": {"Vzz_1e21_V_per_m2": 21.2, "asymmetry": 0.0}, "F3": {"Vzz_1e21_V_per_m2": 16.4, "asymmetry": 0.01}, "F4": {"Vzz_1e21_V_per_m2": 21.5, "asymmetry": 0.02}, "F5": {"Vzz_1e21_V_per_m2": 20.3, "asymmetry": 0.03}, "F6": {"Vzz_1e21_V_per_m2": 20.4, "asymmetry": 0.05}, "F7": {"Vzz_1e21_V_per_m2": 16.3, "asymmetry": 0.04}}}, "structure": {"cell": {"a": 9.933, "b": 5.815, "c": 11.166}, "sites": [["Ca", "4c", 0.2323, 0.25, 0.115], ["B", "4c", 0.3612, 0.25, 0.4295], ["As", "4c", 0.4836, 0.25, 0.805], ["F", "4c", 0.0015, 0.25, 0.0704], ["F", "4c", 0.0815, 0.25, 0.8205], ["F", "4c", 0.3161, 0.25, 0.3108], ["F", "4c", 0.386, 0.25, 0.9336], ["F", "8d", 0.0843, 0.0365, 0.6309], ["F", "8d", 0.1207, 0.5385, 0.2438], ["F", "8d", 0.1875, 0.5554, 0.989]], "relaxed_in": "r²SCAN", "starting_structure": "a guess, made by putting other elements into another crystal's structure, and relaxing or resizing it with learned potentials"}, "ground_state": {"method": "r²SCAN", "program": "dft", "energy_above_hull_meV_per_atom": 0, "magnetic_order": "none"}, "notes_on_the_results": {"notes": ["Among the atoms of As, Vzz lies along 2 different directions.", "By Löwdin's projections, As's p orbital along the axis of Vzz holds 0.56 electrons, and the two across it 0.56 each on average. These counts move charge from anions to cations, so they compare only between sites with like neighbours, and to about 0.03 electron. In our tests an imbalance of under 0.2 electron followed the gradient poorly."]}, "run_times": {"this_property": ["r²SCAN single point with electric field gradients (52 atoms, 60 k-points): 21 s on 16 vCPUs (AMD EPYC).", "r²SCAN single point (52 atoms, 60 k-points): 38 s on 16 vCPUs (AMD EPYC).", "Together these used 16 vCPU-minutes."]}}